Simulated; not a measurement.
{"formula": "NdCuSi", "space_group": "P6_3/mmc", "property": "surface energy and work function", "of": {"face": "(0 0 0 1)", "terminations": ["CuSi, with Nd at 2.03 Å beneath it as cut", "Nd, with CuSi at 2.03 Å beneath it as cut"]}, "method": {"name": "r²SCAN on a slab", "program": "our DFT code", "known_error": "In our r²SCAN tests, work functions were 0.2 eV too low on average and up to 0.7 (37 faces of 16 crystals), and five elements' mean surface energies within 21% of measurement; compounds' are untested."}, "notes": ["The surface stress is rough: in our test on one face of a metal, it went from 0.8 to 1.9 N/m with the mesh and the thickness.", "The cut breaks 20.0 Nd–Cu (3.15 Å) and 20.0 Nd–Si (3.15 Å) bonds per nm², for the two new faces together.", "The slab's two sides differ, so its energy and stress are their means, and any pair of numbers is in the order of the terminations.", "The slab is bare and stoichiometric. A learned potential (PET-OMat) chose its cut and starting positions, from which r²SCAN relaxed it, with its middle held. A reconstruction may have been missed, and no other thickness was tried.", "The remaining notes are on the crystal's structure and ground state.", "Nd is calculated as trivalent, with its 4f electrons held in the core, so their moment and levels are left out. Its PAW file is pslibrary's, regenerated with an added f projector that was set by agreement with VASP."], "caution": "The crystal's structure or ground state is in some doubt; see the notes after the results.", "values": {"mean_surface_energy_J_per_m2": 1.71, "work_function_eV": [5.04, 3.29], "mean_tensile_surface_stress_averaged_over_directions_N_per_m": 1.9, "outer_atoms_move_out_from_slab_middle_A": [{"Cu": 0.06, "Si": -0.13}, {"Nd": -0.09}]}, "structure": {"cell": {"a": 4.162, "c": 8.121}, "sites": [["Nd", "2a", 0, 0, 0], ["Cu", "2c", "1/3", "2/3", 0.25], ["Si", "2d", "1/3", "2/3", 0.75]], "relaxed_in": "r²SCAN", "starting_structure": "a measured one from the Crystallography Open Database", "slab": {"atoms": 12, "thickness_A": 16.2, "surface_cell": {"a": 4.16, "b": 4.16, "gamma": 120.0}}}, "ground_state": {"method": "r²SCAN", "program": "our DFT code", "energy_above_hull_meV_per_atom": 0, "magnetic_order_without_4f_moments": "none"}, "notes_on_the_results": {"notes": ["Another cut of this face gives 1.54 J/m².", "The remaining notes are on the crystal's structure and ground state.", "Learned potentials relaxed some other structures of this formula and put them higher, and DFT didn't calculate them, so one may still be lower."]}, "run_times": {"this_property": ["The learned potential PET-OMat, first guess at the structure, which DFT may not use (6 atoms): 10 s on 4 vCPUs (AMD EPYC).", "The learned potential PET-OMat, screening and relaxations of candidate slabs, 3 runs (at most 112 atoms): from 55 s (1 face) to 3.5 min (13 faces) on 16 vCPUs (AMD EPYC), summing to 5.3 min.", "Our DFT code, r²SCAN relaxation in a fixed cell, 5 runs (cell with vacuum): from 19 s (12 atoms, 81 k-points, 6 steps) to 52 s (24 atoms, 45 k-points, 7 steps) on 16 vCPUs, summing to 3.2 min.", "Our DFT code, r²SCAN single point, 5 runs: from 25 s (12 atoms, 832 k-points) to 70 s (24 atoms, 91 k-points, cell with vacuum) on 16 vCPUs (AMD EPYC), summing to 3.4 min.", "Our DFT code, r²SCAN single point, 4 runs: from 11 s (6 atoms, 1,352 k-points) to 61 s (6 atoms, 1,625 k-points) on 4 vCPUs (AMD EPYC), summing to 2.4 min.", "Together these used 3.4 vCPU-hours.", "These runs were for 5 cuts of its faces together."]}}